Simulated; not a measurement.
{"formula": "NaP15", "space_group": "P-1", "property": "Seebeck coefficient against doping and temperature", "of": {"carriers": "holes"}, "method": {"name": "Boltzmann equation at a constant relaxation time, on HSE06's bands with spin–orbit coupling, as our own script fitted them to its levels and r²SCAN's", "program": "The DFT code and BoltzTraP2 26.3.1", "known_error": "In our only tests with gaps over 1 eV in r²SCAN, on three oxides and TiCoSb, whose gaps reach 2.2 eV, it fell short of all 14 measured coefficients, typically by a third. Our checks add no k-points between the lines that a note describes, so a value can occasionally be off by several times what they show, above all where many bands cross near an edge, as in a supercell."}, "notes": ["Each mass is that of one parabolic band with as many holes and the same conductivity or Seebeck coefficient.", "The values without an axis are for grains of all orientations side by side. In so low a symmetry the axes are the conductivity's principal ones, which are found anew at each doping and temperature.", "While one sign of carrier conducts, the coefficient depends on how the relaxation time changes with energy, and not on its length. The second set of values has scattering in proportion to the density of states, which in doped crystals missed measurements by more, nearly always falling short, and sometimes had the wrong sign.", "The highest power factor is sought among the dopings of 10¹⁷ to 10²¹ per cm³ that give the coefficient the carriers' own sign, and leave the Fermi level within 0.5 eV of the gap.", "Doping only moves the Fermi level in the static crystal's bands, which is crude at 10²¹ per cm³. Phonon drag and polarons are left out, and whether the crystal can be so doped or so heated isn't calculated.", "The remaining notes are on the crystal's structure and ground state.", "The gap in r²SCAN+rVV10 is typically 20 to 30% too narrow, by our tests."], "structure": {"cell": {"a": 6.965, "b": 9.101, "c": 11.546, "alpha": 92.58, "beta": 100.03, "gamma": 106.96}, "sites": [["Na", "2i", 0.2109, 0.2113, 0.4985], ["P", "2i", 0.0122, 0.3392, 0.9037], ["P", "2i", 0.0221, 0.4446, 0.3361], ["P", "2i", 0.0193, 0.9013, 0.1614], ["P", "2i", 0.1073, 0.9133, 0.3515], ["P", "2i", 0.1054, 0.758, 0.7959], ["P", "2i", 0.2147, 0.5945, 0.2312], ["P", "2i", 0.2582, 0.4796, 0.6703], ["P", "2i", 0.2859, 0.8635, 0.6662], ["P", "2i", 0.3074, 0.9883, 0.0942], ["P", "2i", 0.3119, 0.4533, 0.8631], ["P", "2i", 0.3382, 0.6885, 0.9326], ["P", "2i", 0.3487, 0.8082, 0.3556], ["P", "2i", 0.3765, 0.2377, 0.1354], ["P", "2i", 0.4656, 0.0804, 0.7726], ["P", "2i", 0.4937, 0.7152, 0.6716]], "relaxed_in": "r²SCAN+rVV10", "starting_structure": "a calculated one from the Materials Project"}, "values": {"net_doping_per_cm3": [1e+18, 1e+19, 1e+20, 1e+21], "seebeck_coefficient_microvolt_per_K": {"300 K": [663, 464, 267, 76], "600 K": [722, 524, 326, 131], "900 K": [757, 558, 360, 164]}, "seebeck_coefficient_with_scattering_by_density_of_states_microvolt_per_K": {"300 K": [621, 424, 232, 76], "600 K": [715, 517, 321, 141], "900 K": [765, 567, 369, 181]}, "seebeck_coefficient_by_axis_microvolt_per_K": {"best conducting": {"300 K": [657, 458, 260, 58], "600 K": [706, 507, 309, 119], "900 K": [748, 549, 352, 178]}, "second": {"300 K": [662, 463, 267, 83], "600 K": [728, 529, 331, 136], "900 K": [760, 561, 362, 148]}, "third": {"300 K": [715, 517, 322, 138], "600 K": [775, 576, 377, 159], "900 K": [779, 580, 380, 162]}}, "conductivity_over_relaxation_time_1e18_per_ohm_m_s": {"300 K": [0.014, 0.14, 1.3, 9.6], "600 K": [0.0095, 0.095, 0.93, 7.7], "900 K": [0.0078, 0.078, 0.77, 6.8]}, "conductivity_over_relaxation_time_by_axis_1e18_per_ohm_m_s": {"best conducting": {"300 K": [0.023, 0.23, 2.2, 15], "600 K": [0.014, 0.14, 1.4, 11], "900 K": [0.011, 0.11, 1.1, 9.5]}, "second": {"300 K": [0.016, 0.15, 1.5, 11], "600 K": [0.011, 0.11, 1.1, 9.0], "900 K": [0.0091, 0.091, 0.9, 7.8]}, "third": {"300 K": [0.003, 0.03, 0.3, 3.2], "600 K": [0.0033, 0.033, 0.34, 3.3], "900 K": [0.0033, 0.033, 0.32, 3.0]}}, "undoped_seebeck_coefficient_microvolt_per_K": {"900 K": -533}, "undoped_seebeck_coefficient_with_scattering_by_density_of_states_microvolt_per_K": {"900 K": -878}, "undoped_seebeck_coefficient_by_axis_microvolt_per_K": {"best conducting": {"900 K": -706}, "second": {"900 K": -204}, "third": {"900 K": -440}}, "undoped_conductivity_over_relaxation_time_1e18_per_ohm_m_s": {"900 K": 3.6e-05}, "undoped_conductivity_over_relaxation_time_by_axis_1e18_per_ohm_m_s": {"best conducting": {"900 K": 6.2e-05}, "second": {"900 K": 2.8e-05}, "third": {"900 K": 1.8e-05}}, "undoped_carriers_of_each_sign_per_cm3": {"900 K": 1300000000000000.0}, "fermi_level_below_the_valence_band_top_eV": {"300 K": [-0.14, -0.08, -0.02, 0.07], "600 K": [-0.34, -0.22, -0.1, 0.05], "900 K": [-0.55, -0.37, -0.19, 0.02]}, "conductivity_mass_in_electron_masses": {"300 K": [2.0, 2.0, 2.1, 2.9], "600 K": [3.0, 3.0, 3.0, 3.7], "900 K": [3.6, 3.6, 3.7, 4.2]}, "seebeck_mass_in_electron_masses": {"300 K": [3.7, 3.7, 3.6, 2.6], "600 K": [2.9, 2.9, 2.9, 2.5], "900 K": [2.6, 2.6, 2.5, 2.3]}, "highest_power_factor_over_relaxation_time_1e10_W_per_m_K2_s": {"300 K": 11, "600 K": 15, "900 K": 19}, "doping_at_that_power_factor_per_cm3": {"300 K": 3e+20, "600 K": 5e+20, "900 K": 8e+20}, "seebeck_coefficient_at_that_power_factor_microvolt_per_K": {"300 K": 183, "600 K": 188, "900 K": 187}, "gap_of_these_bands_eV": 2.04}, "ground_state": {"method": "r²SCAN+rVV10", "program": "dft", "energy_above_hull_meV_per_atom": 0, "magnetic_order": "none"}, "notes_on_the_results": {"notes": ["The bands are r²SCAN's, corrected by a fit to HSE06's own levels at 34 k-points. Near the edges the fit misses a point that is left out of it by about 6 meV, on average.", "The bands have a gap of 2.04 eV.", "Within 0.3 eV of their top, the valence bands have maxima at a point near k = (0, 0.31, 0.33) (2 valleys), at Γ (one valley, 0.17 eV lower) and at a point near k = (0.43, 0.04, 0.25) (2 valleys, 0.19 eV lower). Here k is in the reciprocal axes of the conventional cell. Valleys with a barrier of under 15 meV between them count as one. Where two bands cross, the interpolation can make the crossing look like a valley.", "The sums count the calculated bands' states within 1.2 eV of the band edges, with BoltzTraP2's limit on the Fermi function's argument (fd._FD_XMAX) set to 60. For the second set, our script finds the mean squared velocity at each energy in bins of 0.005 meV, on up to eight randomly shifted k-meshes.", "BoltzTraP2 interpolated the bands from 940 k-points that symmetry leaves distinct, and misses further points near the edges by about 2 meV. The crystal's lattice planes lie up to 11.3 Å apart, so each k-point near a band edge was put on a line of 12 across the zone, at right angles to those planes. As a check, the sums were repeated with lines of half as many, and with a Fourier series that is smoother from one line to the next, each time with other random shifts. That changes the given tables of Seebeck coefficients and conductivities by 3% or less, with a coefficient's size taken as at least 86 μV/K and at most 500.", "The undoped values hang on the gap, and the coefficient above all on the assumption that electrons and holes have the same relaxation time. At 900 K they hold only for a perfect crystal, since a real one's defects can outnumber so few carriers. At 300 and 600 K so few carriers cross the gap that they aren't given."]}, "run_times": {"this_property": ["r²SCAN single point, 2 runs (32 atoms): 8 s (18 k-points) and 24 s (72 k-points) on 16 vCPUs (AMD EPYC).", "r²SCAN single point with band energies, 3 runs (32 atoms, 18 k-points): from 15 s (bands at 30 k-points) to 31 s (bands at 96 k-points) on 16 vCPUs (AMD EPYC), summing to 71 s.", "r²SCAN+SOC single point with band energies, 9 runs (32 atoms, 18 k-points): from 31 s (bands at 4 k-points) to 3.1 min (bands at 65 k-points) on 16 vCPUs, summing to 14 min.", "Gaussian-process model of a hybrid's correction to the bands, 3 runs: 3 to 4 s each on 4 vCPUs (AMD EPYC), summing to 10 s.", "HSE06+SOC single point with band energies, 3 runs (32 atoms, 6 k-points, light settings): from 3.6 min to 4.8 min (both of those: bands at 9 k-points) on 32 vCPUs (Intel Xeon), summing to 12 min.", "r²SCAN+SOC single point with band energies, 7 runs (32 atoms, 18 k-points): from 95 s (bands at 81 k-points) to 16 min (bands at 80 k-points) on 16 vCPUs (Intel Xeon), summing to 38 min.", "BoltzTraP2, band interpolation and Boltzmann transport, 3 runs (32 atoms, 22 bands): from 14 s to 18 s (both of those: 940 irreducible k-points) on 4 vCPUs (AMD EPYC), summing to 46 s.", "BoltzTraP2, band interpolation and search for valleys (32 atoms, 22 bands, 381 irreducible k-points): 3 s on 4 vCPUs (AMD EPYC).", "Together these used 21 vCPU-hours."]}}